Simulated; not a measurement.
{"formula": "SrYIn", "space_group": "Pnma", "property": "spin–orbit splittings at the band edges", "method": {"name": "r²SCAN with spin–orbit coupling", "program": "dft", "known_error": "In our tests on 11 semiconductors with no atom heavier than tellurium, r²SCAN's split-off energies were typically 5% under the measured ones (in Carrier and Wei, arXiv:cond-mat/0403409), while its gaps are usually too narrow, and its spin splittings have had only one test against measurement (Sakano et al., arXiv:1205.3005)."}, "notes": ["The bands, and so the gap, were made self-consistent with spin–orbit coupling, with no atom moved.", "The crystal has an inversion, which with time reversal keeps every level twofold, so no band's spins are split.", "Coordinates of k are in the reciprocal axes of the conventional cell.", "The remaining notes are on the crystal's structure and ground state.", "In an intermetallic compound, boride, carbide or silicide of a transition metal, the gap in r²SCAN can be too wide as well as too narrow."], "values": {"r²SCAN_gap_without_the_coupling_eV": 0.07, "r²SCAN_gap_with_the_coupling_eV": 0.07, "valence_top_at": "Γ", "conduction_bottom_at": "near k = (0.11, 0, 0)", "valence_spin_splitting_meV": 0, "valence_spin_splitting_coefficient_α_eV_Å": 0, "conduction_spin_splitting_meV": 0, "conduction_spin_splitting_coefficient_α_eV_Å": 0}, "structure": {"cell": {"a": 8.504, "b": 5.242, "c": 9.249}, "sites": [["Sr", "4c", 0.0173, 0.25, 0.1825], ["Y", "4c", 0.1496, 0.25, 0.5774], ["In", "4c", 0.2807, 0.25, 0.8981]], "relaxed_in": "r²SCAN", "starting_structure": "a calculated one from the Alexandria database"}, "ground_state": {"method": "r²SCAN", "program": "dft", "energy_above_hull_meV_per_atom": 27, "magnetic_order": "none"}, "notes_on_the_results": {"notes": ["Without the coupling, neither edge is a threefold level that lies clear of the other bands, so no split-off energy is given."]}, "run_times": {"this_property": ["r²SCAN+SOC single point with band energies (12 atoms, 54 k-points, with a search for the band edges over many further k-points): 28 s on 16 vCPUs (AMD EPYC)."]}}